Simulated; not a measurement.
{"molecule": "RuCp(dmpd)", "what": "How (cyclopentadienyl)(2,4-dimethylpentadienyl)ruthenium ionises, takes up an electron and breaks into ions, in the gas", "formula": "C12H16Ru", "ligands": {"Cp": "cyclopentadienyl", "dmpd": "2,4-dimethylpentadienyl"}, "about": "Each species is calculated as one molecule in vacuum, in its lowest form found. Molecules are chosen to fill series, and some have never been made.", "series": ["The ions of Ru(dmpd)X, in the gas", "The ions of RuCpX, in the gas", "The ions of RuCp₂₋ₙ(dmpd)ₙ, in the gas", "Ions by the loss of X from Ru(dmpd)X, in the gas", "Ions by the loss of Cp from RuCpX, in the gas", "Ions by the loss of dmpd from Ru(dmpd)X, in the gas", "Ions by the loss of X from RuCpX, in the gas"], "method": {"program": "PySCF 2.15.1, with density fitting. Our own code converges most of its orbitals, by direct minimisation, moves the atoms, and does some of its sums in a faster order.", "structures": "Relaxed in ωB97X-D3(BJ) and def2-TZVP (def2-SVP on C and H past 12 atoms), with core potentials beyond Kr, and with diffuse s and p functions for an anion. Differences of its forces gave the harmonic vibrations. Hirshfeld's charges and spins rest on spherical, spin-restricted Hartree–Fock atoms in their ground configurations, with fractional fillings.", "search": "A neutral's shapes, conformers and spins were searched with the learned potential OrbMol-v2, and then with DFT. Each ion was relaxed in its likely spins, first in def2-SVP, from the neutral's structure, from forms that the potential proposed and, with up to 8 atoms, from stretched and bent ones. It's the lowest form that any start reached, even if its bonds changed. Other isomers weren't searched for, and may lie lower. For RuCp(dmpd)⁻, a low form with other bonds that the search had passed over was then tried in ωB97M-V. Whatever its spin, such a further form is given only if, with the shared terms, it's over 0.05 eV below the first in ωB97M-V, and below it in another functional too.", "energies": "Differences of single points on those structures, with all electrons and scalar relativity (X2C), in x2c-TZVPPall with diffuse s, p and d functions (on H, x2c-TZVPall with a diffuse s). Each electronic state is the lowest found in ωB97X-D3(BJ), and the other methods start from it. Open shells are unrestricted, and so is a singlet where that was found to lower it. The main method is ωB97M-V, whose VV10 term is added after convergence, and B2GP-PLYP is a double hybrid. Each species has the spin that is lowest in ωB97M-V, unless all three other functionals put another lower. PBE0, and r²SCAN more so, tend to spread a hole or an extra electron too widely, which makes such ions too stable. An anion counts only if it holds its electron, in ωB97M-V and at its own structure, since the energy of one that doesn't depends on the basis.", "shared_terms": "Every method's value includes the same spin–orbit shift, from two-component X2C with Boettger's screening, in a split-valence basis, with 30% exact and 70% non-collinear Slater exchange, whose spin part is scaled where a transition metal's spin would otherwise change. In tests that scaling itself lowered a state by up to 0.14 eV (2% of an ionisation energy), and which states had it isn't recorded. The shift can also miss much of a degenerate level's lowering, which matters most in small radicals of heavy metals. Adiabatic values and thresholds are for 0 K, with the same unscaled zero-point energies. Vertical ones have none. An affinity is positive where the anion lies below the neutral.", "neutrals_whose_search_was_refined_in_PBE0-D3(BJ)_in_dft": ["RuCp(dmpd)", "Ru(dmpd)", "Cp", "RuCp", "dmpd"]}, "checks_against_measurements": ["On 24 measured vertical ionisation energies of transition metals' compounds (d⁰ and d¹⁰ halides and oxides, metallocenes and two carbonyls), ωB97M-V is off by a mean of 0.22 eV (2.3%), which passes the limit of 5% that was set beforehand, as do its trends. It had no case like this one, so this counts as unchecked.", "On 23 measured adiabatic ionisation energies of transition metals' compounds (small oxides, carbonyls, Cp compounds and three monofluorides), ωB97M-V is off by a mean of 0.22 eV (2.9%), which passes the limit of 5% that was set beforehand, as do its trends. It had no case like this one, so this counts as unchecked.", "On 36 measured adiabatic electron affinities of transition metals' compounds (mostly oxides and carbonyls, with only two halides), ωB97M-V is off by a mean of 0.20 eV (9.8%), which passes the limit of 12% that was set beforehand, as do its trends. It had no case like this one, so this counts as unchecked.", "On 14 measured vertical detachment energies (two thirds of them of metal halides' closed-shell anions), ωB97M-V is off by a mean of 0.13 eV (2.7%), but that is too few to judge. It gave no value for 1 more. Its mean signed error is -2.0%, and its largest is 0.22 eV. Its differences between related molecules are 17% off, and 5 of the 5 that are clearly not zero have the right sign. The other methods' mean errors are PBE0-D3(BJ) 11.1% on 14, r²SCAN-D4 15.0% on 14, B2GP-PLYP-D3(BJ) 5.4% on 14, CCSD(T) 1.2% on 14.", "On 16 measured thresholds of dissociative ionisation (of halomethanes, three hydrides and three carbonyls), ωB97M-V is off by a mean of 0.25 eV (2.1%), which passes the limit of 3% that was set beforehand, as do its trends. It had no case like this one, so this counts as unchecked.", "Vertical affinities and the other thresholds have no check of their own."], "check_of_the_search": "120 of these molecules, of up to 25 atoms, were drawn at random and calculated again from other starts, with twice the search. Of 63 main-group ones, 59 kept their ionisation energies and adiabatic affinity within 0.05 eV (about 0.5% of an ionisation energy), and in 1 a value changed by over 0.2 eV or only one search found the ion. Of 57 with a transition metal, 54 kept their ionisation energies and adiabatic affinity within 0.05 eV (about 0.5% of an ionisation energy), and in none a value changed by over 0.2 eV or only one search found the ion.", "check_in_a_second_code": "Psi4 1.11 repeated ωB97M-V's single points for 56 small molecules drawn at random, from its own first guess and with no search for the electronic state. Of 99 adiabatic ionisation energies and affinities, 88 agree within 0.02 eV (about 0.2% of an ionisation energy, or 1% of an affinity), and 9 differ by over 0.1 eV. In 8 of those Psi4's total energies are the higher, as they would be if it stopped in a higher state. The median difference is 0.3 meV. ", "doubts": ["Some of these results are doubtful; see the notes after them."], "ionisation": {"vertical_ionisation_energy": {"eV": {"ωB97M-V": 7.05, "PBE0-D3(BJ)": 6.99, "r²SCAN-D4": 6.99, "B2GP-PLYP-D3(BJ)": 7.23}, "agreement": "They agree on its sign, and span 0.24 eV (3% of ωB97M-V's).", "of_which_eV": {"spin–orbit": -0.01}}, "adiabatic_ionisation_energy": {"eV": {"ωB97M-V": 6.62, "PBE0-D3(BJ)": 6.58, "r²SCAN-D4": 6.55, "B2GP-PLYP-D3(BJ)": 6.77}, "agreement": "They agree on its sign, and span 0.22 eV (3% of ωB97M-V's).", "of_which_eV": {"zero-point": 0.01, "spin–orbit": -0.01}}, "the_ion's_relaxation_from_the_neutral's_structure_in_ωB97M-V_eV": -0.44, "the_orbital_that_is_emptied_in_ωB97M-V": {"percent_on": {"Ru 4d": 79, "C 2p": 17}, "rms_radius_Å": 1.4, "without_that_electron_it_is_a": "doublet"}}, "attachment": {"adiabatic_electron_affinity": {"the_ion_is": "rearranged", "eV": {"ωB97M-V": -0.5, "PBE0-D3(BJ)": -0.49, "r²SCAN-D4": -0.37, "B2GP-PLYP-D3(BJ)": -0.63}, "agreement": "They agree on its sign, and span 0.26 eV (52% of ωB97M-V's).", "of_which_eV": {"zero-point": 0.18, "spin–orbit": 0.0}}, "anion's_vertical_detachment_energy": {"the_ion_is": "rearranged", "eV": {"ωB97M-V": 1.15, "PBE0-D3(BJ)": 1.19, "r²SCAN-D4": 1.24, "B2GP-PLYP-D3(BJ)": 1.23}, "agreement": "They agree on its sign, and span 0.09 eV (8% of ωB97M-V's).", "of_which_eV": {"spin–orbit": -0.01}}, "the_extra_electron's_orbital_in_the_relaxed_anion_in_ωB97M-V": {"percent_on": {"Ru 4d": 50, "C 2p": 38, "Ru 5s": 6}, "rms_radius_Å": 2.0, "without_that_electron_it_is_a": "singlet"}, "notes": ["At the neutral's structure, RuCp(dmpd)⁻ isn't bound in these calculations, so no vertical affinity is given.", "RuCp(dmpd)⁻ has 1 stretched or broken Ru–C bond (3.93 Å).", "A spectrum is unlikely to show the adiabatic value, since that form is so unlike the neutral, and a barrier may lie between them.", "In the search's def2-SVP, the lowest form with the neutral's bonds is a doublet 0.1 eV higher, which may not be a minimum.", "In ωB97M-V the anion lies above the neutral and a free electron, so it's at best metastable."]}, "breaking": {"a_threshold_is": "The least energy that an electron has to bring, for two parts at rest in their lowest forms. An ion can appear later than that, since no barrier or rate of breaking is calculated, and attachment happens only at the molecule's resonances, which aren't calculated either. A negative threshold means that the step gives out energy. To break a bond into neutrals or an ion pair, an electron usually has to excite the molecule first, which can take several eV more than the energy given. Only the breaks that are listed were calculated, and another, such as one within a ligand or the loss of H2 or HX, may need less.", "breaks": [{"parts": [{"species": "Ru(dmpd)", "name": "(2,4-dimethylpentadienyl)ruthenium", "spins": {"Ru(dmpd)": "doublet", "Ru(dmpd)⁺": "singlet", "Ru(dmpd)⁻": "triplet"}, "in_ωB97M-V_eV": {"adiabatic ionisation energy": 5.59, "adiabatic electron affinity": 0.48}}, {"species": "Cp", "name": "cyclopentadienyl radical", "spins": {"Cp": "doublet", "Cp⁺": "triplet", "Cp⁻": "singlet"}, "in_ωB97M-V_eV": {"adiabatic ionisation energy": 8.32, "adiabatic electron affinity": 1.78}}], "thresholds": [{"bond dissociation energy at 0 K": "RuCp(dmpd) → Ru(dmpd) + Cp", "eV": {"ωB97M-V": 5.35, "PBE0-D3(BJ)": 5.25, "r²SCAN-D4": 5.21, "B2GP-PLYP-D3(BJ)": 5.74}, "agreement": "They agree on its sign, and span 0.53 eV (10% of ωB97M-V's).", "of_which_eV": {"zero-point": -0.26, "spin–orbit": -0.02}}, {"dissociative ionisation": "e⁻ + RuCp(dmpd) → Ru(dmpd)⁺ + Cp + 2 e⁻", "eV": {"ωB97M-V": 10.94, "PBE0-D3(BJ)": 10.8, "r²SCAN-D4": 10.75, "B2GP-PLYP-D3(BJ)": 11.19}, "agreement": "They agree on its sign, and span 0.44 eV (4% of ωB97M-V's).", "of_which_eV": {"zero-point": -0.19, "spin–orbit": 0.0}, "dissociation_energy_of_RuCp(dmpd)⁺_into_these_in_ωB97M-V_eV": 4.31}, {"dissociative ionisation": "e⁻ + RuCp(dmpd) → Ru(dmpd) + Cp⁺ + 2 e⁻", "eV": {"ωB97M-V": 13.66, "PBE0-D3(BJ)": 13.49, "r²SCAN-D4": 13.4, "B2GP-PLYP-D3(BJ)": 13.92}, "agreement": "They agree on its sign, and span 0.52 eV (4% of ωB97M-V's).", "of_which_eV": {"zero-point": -0.18, "spin–orbit": -0.02}, "dissociation_energy_of_RuCp(dmpd)⁺_into_these_in_ωB97M-V_eV": 7.04}, {"dissociative attachment": "e⁻ + RuCp(dmpd) → Ru(dmpd)⁻ + Cp", "eV": {"ωB97M-V": 4.87, "PBE0-D3(BJ)": 4.68, "r²SCAN-D4": 4.49, "B2GP-PLYP-D3(BJ)": 5.12}, "agreement": "They agree on its sign, and span 0.63 eV (13% of ωB97M-V's).", "of_which_eV": {"zero-point": -0.33, "spin–orbit": -0.01}, "dissociation_energy_of_RuCp(dmpd)⁻_into_these_in_ωB97M-V_eV": 4.38}, {"dissociative attachment": "e⁻ + RuCp(dmpd) → Ru(dmpd) + Cp⁻", "eV": {"ωB97M-V": 3.56, "PBE0-D3(BJ)": 3.52, "r²SCAN-D4": 3.52, "B2GP-PLYP-D3(BJ)": 3.9}, "agreement": "They agree on its sign, and span 0.38 eV (11% of ωB97M-V's).", "of_which_eV": {"zero-point": -0.25, "spin–orbit": -0.02}, "dissociation_energy_of_RuCp(dmpd)⁻_into_these_in_ωB97M-V_eV": 3.07}, {"ion pair": "e⁻ + RuCp(dmpd) → Ru(dmpd)⁺ + Cp⁻ + e⁻", "eV": {"ωB97M-V": 9.16, "PBE0-D3(BJ)": 9.07, "r²SCAN-D4": 9.06, "B2GP-PLYP-D3(BJ)": 9.35}, "agreement": "They agree on its sign, and span 0.29 eV (3% of ωB97M-V's).", "of_which_eV": {"zero-point": -0.19, "spin–orbit": 0.0}}]}, {"parts": [{"species": "RuCp", "name": "(cyclopentadienyl)ruthenium", "spins": {"RuCp": "doublet", "RuCp⁺": "singlet", "RuCp⁻": "quintet"}, "in_ωB97M-V_eV": {"adiabatic ionisation energy": 5.74, "adiabatic electron affinity": 0.48}}, {"species": "dmpd", "name": "2,4-dimethylpentadienyl radical", "spins": {"dmpd": "doublet"}, "notes": ["Its ions weren't calculated here."]}], "thresholds": [{"bond dissociation energy at 0 K": "RuCp(dmpd) → RuCp + dmpd", "eV": {"ωB97M-V": 5.07, "PBE0-D3(BJ)": 5.05, "r²SCAN-D4": 5.08, "B2GP-PLYP-D3(BJ)": 5.67}, "agreement": "They agree on its sign, and span 0.62 eV (12% of ωB97M-V's).", "of_which_eV": {"zero-point": -0.23, "spin–orbit": -0.03}}, {"dissociative ionisation": "e⁻ + RuCp(dmpd) → RuCp⁺ + dmpd + 2 e⁻", "eV": {"ωB97M-V": 10.8, "PBE0-D3(BJ)": 10.78, "r²SCAN-D4": 10.82, "B2GP-PLYP-D3(BJ)": 11.27}, "agreement": "They agree on its sign, and span 0.49 eV (5% of ωB97M-V's).", "of_which_eV": {"zero-point": -0.13, "spin–orbit": -0.01}, "dissociation_energy_of_RuCp(dmpd)⁺_into_these_in_ωB97M-V_eV": 4.18}, {"dissociative attachment": "e⁻ + RuCp(dmpd) → RuCp⁻ + dmpd", "eV": {"ωB97M-V": 4.59, "PBE0-D3(BJ)": 4.5, "r²SCAN-D4": 4.38, "B2GP-PLYP-D3(BJ)": 5.28}, "agreement": "They agree on its sign, and span 0.90 eV (20% of ωB97M-V's).", "of_which_eV": {"zero-point": -0.25, "spin–orbit": -0.03}, "dissociation_energy_of_RuCp(dmpd)⁻_into_these_in_ωB97M-V_eV": 4.09}]}], "notes": ["Some or all of the channels that give an ion of dmpd are missing here, and they may need much less than those given."]}, "structures": [{"species": "RuCp(dmpd)", "spin": "singlet", "in_ωB97X-D3(BJ)": {"parts": [{"part": "Ru", "count": 1, "Hirshfeld_charge_e": 0.34}, {"part": "Cp", "count": 1, "distances_Å": {"Ru–C": [2.164, 2.181, 2.186, 2.234, 2.237]}, "Hirshfeld_charge_e": -0.11}, {"part": "dmpd", "count": 1, "distances_Å": {"Ru–C": [2.135, 2.136, 2.14, 2.141, 2.166]}, "Hirshfeld_charge_e": -0.23}], "angles_degrees": {"Cp–Ru–dmpd": [174]}, "zero_point_energy_eV": 6.761, "atoms_Å": "Ru 0.000 0.000 0.000; C -1.982 0.415 -0.809; C -1.300 -0.532 -1.646; C -0.145 0.133 -2.177; C -0.124 1.470 -1.682; C -1.260 1.645 -0.836; H -2.902 0.227 -0.255; H -1.624 -1.546 -1.874; H 0.590 -0.310 -2.849; H 0.632 2.223 -1.903; H -1.526 2.555 -0.299; C 1.645 -1.365 0.130; C 2.034 -0.085 0.646; C 3.158 0.696 0.003; C 1.264 0.561 1.667; C -0.025 0.142 2.130; C -0.861 1.141 2.898; C -0.576 -1.119 1.731; H 1.453 -2.209 0.793; H 2.154 -1.657 -0.796; H 4.123 0.424 0.462; H 3.223 0.457 -1.069; H 3.019 1.783 0.109; H 1.561 1.583 1.922; H -0.561 2.179 2.688; H -1.925 1.027 2.639; H -0.765 0.966 3.983; H -1.646 -1.237 1.940; H -0.016 -2.046 1.853"}}, {"species": "RuCp(dmpd)⁺", "spin": "doublet", "⟨S²⟩_in_ωB97M-V": 0.76, "starts_relaxed": {"by the learned potential": 30, "by DFT": 2}, "in_ωB97X-D3(BJ)": {"parts": [{"part": "Ru", "count": 1, "Hirshfeld_charge_e": 0.48, "Hirshfeld_spin": 0.74}, {"part": "Cp", "count": 1, "distances_Å": {"Ru–C": [2.186, 2.189, 2.221, 2.223, 2.243]}, "Hirshfeld_charge_e": 0.22, "Hirshfeld_spin": 0.09}, {"part": "dmpd", "count": 1, "distances_Å": {"Ru–C": [2.175, 2.175, 2.198, 2.212, 2.213]}, "Hirshfeld_charge_e": 0.3, "Hirshfeld_spin": 0.18}], "angles_degrees": {"Cp–Ru–dmpd": [164]}, "zero_point_energy_eV": 6.769, "atoms_Å": "Ru 0.000 0.000 0.000; C -0.587 -1.443 -1.613; C 0.812 -1.184 -1.697; C 0.995 0.214 -1.938; C -0.302 0.820 -2.004; C -1.275 -0.210 -1.806; H -1.049 -2.414 -1.436; H 1.607 -1.923 -1.591; H 1.951 0.721 -2.071; H -0.513 1.871 -2.201; H -2.357 -0.074 -1.797; C -1.044 1.398 1.298; C -1.497 0.101 1.625; C -2.961 -0.240 1.481; C -0.601 -0.992 1.867; C 0.828 -1.050 1.763; C 1.453 -2.425 1.743; C 1.614 0.082 1.455; H -1.787 2.095 0.902; H -0.219 1.878 1.827; H -3.120 -1.268 1.127; H -3.464 0.460 0.799; H -3.441 -0.140 2.468; H -1.089 -1.968 1.946; H 0.766 -3.193 1.361; H 1.729 -2.697 2.775; H 2.374 -2.431 1.144; H 1.447 1.054 1.921; H 2.652 -0.102 1.163"}}, {"species": "RuCp(dmpd)⁻", "spin": "doublet", "⟨S²⟩_in_ωB97M-V": 0.76, "spins_relaxed": ["doublet", "quartet"], "starts_relaxed": {"by the learned potential": 30, "by DFT": 4}, "in_ωB97X-D3(BJ)": {"parts": [{"part": "Ru", "count": 1, "Hirshfeld_charge_e": 0.26, "Hirshfeld_spin": 0.7}, {"part": "Cp", "count": 1, "distances_Å": {"Ru–C": [2.199, 2.219, 2.236, 2.255, 2.293]}, "Hirshfeld_charge_e": -0.53, "Hirshfeld_spin": 0.12}, {"part": "dmpd", "count": 1, "distances_Å": {"Ru–C": [2.045, 2.115, 2.129, 3.048, 3.926]}, "Hirshfeld_charge_e": -0.73, "Hirshfeld_spin": 0.18}], "angles_degrees": {"Cp–Ru–dmpd": [167]}, "zero_point_energy_eV": 6.585, "atoms_Å": "Ru 0.000 0.000 0.000; C 0.143 -2.049 -0.929; C 1.296 -1.889 -0.105; C 0.860 -1.655 1.234; C -0.579 -1.716 1.247; C -1.022 -1.967 -0.092; H 0.149 -2.242 -2.003; H 2.332 -1.899 -0.448; H 1.505 -1.509 2.101; H -1.214 -1.634 2.131; H -2.055 -2.104 -0.416; C -0.192 1.827 1.048; C -1.268 1.601 0.105; C -2.701 1.433 0.554; C -0.896 1.439 -1.289; C 0.077 2.261 -2.044; C 0.604 1.603 -3.302; C 0.489 3.502 -1.705; H 0.626 2.516 0.803; H -0.467 1.842 2.112; H -3.247 2.397 0.547; H -2.742 1.028 1.580; H -3.240 0.735 -0.109; H -1.687 1.030 -1.938; H 1.144 0.679 -3.041; H -0.235 1.309 -3.958; H 1.272 2.271 -3.871; H 0.097 4.006 -0.817; H 1.250 4.026 -2.295"}}], "notes_on_the_results": {"doubts": ["The double hybrid lies 0.69 eV outside the other functionals' range for e⁻ + RuCp(dmpd) → RuCp⁻ + dmpd. Either side may be wrong, as where one determinant describes a species badly.", "The methods disagree on the spin of RuCp⁻: the triplet is lower in B2GP-PLYP-D3(BJ), by up to 0.09 eV. The relaxed RuCp⁻ is taken as the quintet in every method.", "The methods disagree on the spin of RuCp⁻: in CCSD(T) the triplet, at the neutral's structure, is 0.06 eV below the relaxed quintet that is given, in electronic energy.", "In the reference determinant of B2GP-PLYP-D3(BJ), dmpd is a mixture of spins (⟨S²⟩ is 0.94, against 0.75 for a pure doublet), which makes B2GP-PLYP-D3(BJ) less sure."]}, "run_times": ["ωB97X-D3(BJ) relaxations of a neutral species, with its vibrations, and its single points in four functionals and with spin–orbit coupling, and its ions at that structure, its Hartree–Fock orbitals and its dipole in small fields, in PySCF (29 atoms): 2,268 s on 16 vCPUs (AMD EPYC).", "search over the ions' shapes, conformers and spins, with the learned potential OrbMol-v2, 4 runs (10 to 29 atoms): 28 to 455 s each on 4 vCPUs (AMD EPYC).", "ωB97X-D3(BJ) relaxations of a cation, with its vibrations, and its single points in four functionals and with spin–orbit coupling, in PySCF (29 atoms): 2,761 s on 16 vCPUs (AMD EPYC).", "ωB97X-D3(BJ) relaxations of an anion, with its vibrations, and its single points in four functionals and with spin–orbit coupling, in PySCF (29 atoms): 4,775 s on 16 vCPUs (AMD EPYC).", "ωB97X-D3(BJ) relaxations of an anion, with a single point in ωB97M-V, in PySCF (29 atoms): 176 s on 16 vCPUs (AMD EPYC).", "ωB97X-D3(BJ) relaxations of a neutral species, with its vibrations, and its single points in four functionals and with spin–orbit coupling, and its ions at that structure, its Hartree–Fock orbitals and its dipole in small fields, in PySCF, 2 runs (11 to 19 atoms): 1,467 to 2,824 s each on 8 vCPUs (AMD EPYC, Intel Xeon).", "ωB97X-D3(BJ) relaxations of a cation, with its vibrations, and its single points in four functionals and with spin–orbit coupling, in PySCF, 2 runs (11 to 19 atoms): 508 to 951 s each on 8 vCPUs (AMD EPYC).", "ωB97X-D3(BJ) relaxations of an anion, with its vibrations, and its single points in four functionals and with spin–orbit coupling, in PySCF, 2 runs (11 to 19 atoms): 1,809 to 3,574 s each on 8 vCPUs (AMD EPYC).", "ωB97X-D3(BJ) relaxations of a neutral species, with its vibrations, and its single points in four functionals and with spin–orbit coupling, and its ions at that structure, its Hartree–Fock orbitals and its dipole in small fields, in PySCF (10 atoms): 519 s on 4 vCPUs (AMD EPYC).", "ωB97X-D3(BJ) relaxations of a cation, with its vibrations, and its single points in four functionals and with spin–orbit coupling, in PySCF (10 atoms): 537 s on 4 vCPUs (AMD EPYC).", "ωB97X-D3(BJ) relaxations of an anion, with its vibrations, and its single points in four functionals and with spin–orbit coupling, in PySCF (10 atoms): 441 s on 4 vCPUs (AMD EPYC).", "ωB97X-D3(BJ) relaxations of a neutral species, with its vibrations, and its single points in four functionals and with spin–orbit coupling, in PySCF (18 atoms): 446 s on 8 vCPUs (AMD EPYC)."]}